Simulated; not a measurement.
{"formula": "IrZn15", "space_group": "P-6m2", "property": "Bader charges", "method": {"name": "r²SCAN, with Bader's analysis of the density", "program": "our DFT code", "known_error": "In our tests on over 100 crystals, our DFT code's and VASP's mean charges of an element differed by 0.01 e in the median, and by about 0.3 e at most, in perchlorates, where our DFT code's match a calculation with all the electrons."}, "notes": ["Sites are numbered by element in the order of the structure's list, and are given only where an element's atoms differ by 0.05 e or more.", "A Bader charge is not an oxidation state: in a salt it's usually smaller, and in an alloy it also counts how the atoms share the space.", "Our own script averages the atoms' charges, and gives any maximum of the density on a bond between two like atoms of a non-metal or metalloid to those atoms.", "Electrons between the atoms, as in an electride, count as an atom's unless the density has a maximum there.", "The values leave out spin–orbit coupling."], "values": {"mean_charges_e": {"Ir": -1.1, "Zn": 0.07}, "charges_of_unlike_sites_e": {"Zn1": -0.05, "Zn2": -0.01, "Zn3": 0.2, "Zn4": -0.01, "Zn5": 0.1}, "mean_basin_volumes_Å3": {"Ir": 20.2, "Zn": 13.5}}, "structure": {"cell": {"a": 5.46, "c": 8.62}, "sites": [["Ir", "1a", 0, 0, 0], ["Zn", "1b", 0, 0, 0.5], ["Zn", "2h", "1/3", "2/3", 0.2584], ["Zn", "3j", 0.4966, 0.5034, 0], ["Zn", "3k", 0.5014, 0.4986, 0.5], ["Zn", "6n", 0.8339, 0.1661, 0.2476]], "relaxed_in": "r²SCAN", "starting_structure": "a calculated one from the Alexandria database"}, "ground_state": {"method": "r²SCAN", "program": "our DFT code", "energy_above_hull_meV_per_atom": 28, "magnetic_order": "none"}, "run_times": {"this_property": ["Our DFT code, r²SCAN single point with Bader charges (16 atoms, 1,152 k-points): 31 s on 16 vCPUs (AMD EPYC)."]}}